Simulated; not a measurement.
{"formula": "CuInZrS3", "space_group": "P2_1/m", "property": "electric field gradients and quadrupole couplings", "method": {"name": "r²SCAN", "program": "dft", "known_error": "In our tests on 74 crystals, 83 quadrupole couplings of various elements lay typically 10% from the measured ones, and within 25% four times in five, though small ones can be far off."}, "notes": ["The gradients are for atoms at rest. Vzz is the tensor's principal value of largest size. A coupling is the size of eQVzz/h, for the isotope's tabulated quadrupole moment Q (Stone, IAEA, INDC(NDS)-0833, 2021). A site's number counts its element's sites in the structure's order.", "Spin–orbit coupling is left out, which can move the gradients at and beside In. In our tests it moved some heavy elements' by next to nothing, and Bi's in Bi₂Se₃ by over half.", "The remaining notes are on the crystal's structure and ground state.", "r²SCAN puts Cu's and Ag's filled d levels too high, so such a compound's gap is typically 0.6 to 1.1 eV too narrow, and can close."], "caution": "Some of these results are doubtful; see the notes after them.", "structure": {"cell": {"a": 8.5, "b": 3.725, "c": 8.934, "beta": 110.17}, "sites": [["Cu", "2e", 0.0817, 0.25, 0.1022], ["In", "2e", 0.2173, 0.25, 0.75], ["Zr", "2e", 0.6847, 0.25, 0.6633], ["S", "2e", 0.1203, 0.25, 0.3695], ["S", "2e", 0.534, 0.25, 0.3476], ["S", "2e", 0.7865, 0.25, 0.9619]], "relaxed_in": "r²SCAN", "starting_structure": "a calculated one from the Alexandria database"}, "values": {"sites": {"Cu": {"Vzz_1e21_V_per_m2": 2.11, "asymmetry": 0.2, "Vzz_axis": "at 21° to its shortest bond (to S)", "isotope": "63Cu", "quadrupole_coupling_size_MHz": 11.2, "highest_NQR_line_MHz": 5.65}, "In": {"Vzz_1e21_V_per_m2": 2.0, "asymmetry": 0.94, "isotope": "115In", "quadrupole_coupling_size_MHz": 37.4, "highest_NQR_line_MHz": 5.76}, "Zr": {"Vzz_1e21_V_per_m2": -2.65, "asymmetry": 0.61, "isotope": "91Zr", "quadrupole_coupling_size_MHz": 11.3, "highest_NQR_line_MHz": 3.18}, "S1": {"Vzz_1e21_V_per_m2": 4.1, "asymmetry": 0.09, "isotope": "33S", "quadrupole_coupling_size_MHz": 6.88, "highest_NQR_line_MHz": 3.44}, "S2": {"Vzz_1e21_V_per_m2": -2.2, "asymmetry": 0.59, "isotope": "33S", "quadrupole_coupling_size_MHz": 3.7, "highest_NQR_line_MHz": 1.95}, "S3": {"Vzz_1e21_V_per_m2": -3.75, "asymmetry": 0.34, "isotope": "33S", "quadrupole_coupling_size_MHz": 6.29, "highest_NQR_line_MHz": 3.2}}}, "ground_state": {"method": "r²SCAN", "program": "dft", "energy_above_hull_meV_per_atom": 43, "magnetic_order": "none"}, "notes_on_the_results": {"notes": ["By Löwdin's projections, Cu's d orbitals hold 9.74 electrons, and dxy + dx²−y² − (dxz + dyz)/2 − dz² is +0.04, with z along the axis of Vzz. These counts move charge from anions to cations, so they compare only between sites with like neighbours, and to about 0.03 electron. A positive imbalance makes Vzz more positive, but uneven p orbitals, which aren't counted, often outweigh it.", "Where the asymmetry is near 1, Vzz's sign and axis say little."]}, "run_times": {"this_property": ["r²SCAN single point with electric field gradients (12 atoms, 144 k-points): 19 s on 4 vCPUs (AMD EPYC).", "r²SCAN single point (12 atoms, 144 k-points): 27 s on 4 vCPUs (AMD EPYC).", "Together these used 3.1 vCPU-minutes."]}}